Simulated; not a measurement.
{"series": "Capture at the (+2/+1) level of defects on a site of O in β-Ga₂O₃", "what_changes": "the atom that is put in", "about": "These values are gathered from the members' own records, and the series may have further members that aren't given here. A pair of members is compared in the methods that have both. The methods disagree on it if two put it in opposite orders, each by more than any stated margin, and it's otherwise too close to tell if one is within that margin. Signs are counted likewise. A percentage is null where the mean size is within the margin. Agreement between methods doesn't show that they're right.", "quantities": [{"quantity": "the level above the valence band, in eV", "methods_and_checks": ["DFT, in supercells of 120 to 224 sites, with the screened hybrid HSE06, r²SCAN with 1/ε∞ of exact exchange (DD-r²SCAN), the middle-range hybrid HISS and plain r²SCAN. Each has its own band edges and its own curves, along the line between the two charges' minima. A small v is a vacancy. HSE06's levels passed their lab check, missing 55 measured ones, mostly in Si, Ge and GaN, by 0.13 eV on average (10% of the gap), while HISS's and r²SCAN's failed it. HSE06's differences within a host missed by 0.14 eV, nearly their own mean size, its only three in oxides were about 0.4 eV too shallow, and no gate oxide or silicon nitride was checked."], "members": [{"member": "S_O", "note": "It lies on site 1 of O's 3 kinds (3 Ga at a mean 1.91 Å in the crystal). +1 is never the stable charge. Its own record has further notes.", "HSE06": 2.07, "DD-r²SCAN": 2.63, "HISS": 2.72, "r²SCAN": 0.9}, {"member": "Se_O", "note": "It lies on site 1 of O's 3 kinds (3 Ga at a mean 1.91 Å in the crystal). +1 is never the stable charge. Its own record has further notes.", "HSE06": 1.95, "DD-r²SCAN": 2.52, "HISS": 2.59, "r²SCAN": 0.88}, {"member": "Br_O", "note": "It lies on site 1 of O's 3 kinds (3 Ga at a mean 1.91 Å in the crystal). +2 is never the stable charge.", "DD-r²SCAN": 0.92, "HISS": 0.74}, {"member": "Te_O", "note": "It lies on site 1 of O's 3 kinds (3 Ga at a mean 1.91 Å in the crystal). +1 is never the stable charge. Its own record has further notes.", "HSE06": 2.31, "DD-r²SCAN": 2.91, "HISS": 2.97, "r²SCAN": 1.34}]}, {"quantity": "the mean of the two charges' relaxation energies, in eV", "methods_and_checks": ["DFT, in supercells of 120 to 224 sites, with the screened hybrid HSE06, r²SCAN with 1/ε∞ of exact exchange (DD-r²SCAN), the middle-range hybrid HISS and plain r²SCAN. Each has its own band edges and its own curves, along the line between the two charges' minima. A small v is a vacancy. These missed their lab check: 20 in HSE06, mostly in GaN, were too large by 0.17 eV on average (53% of their mean), as an offset and not a factor, though changes within a host were good to 28%."], "members": [{"member": "S_O", "note": "It lies on site 1 of O's 3 kinds (3 Ga at a mean 1.91 Å in the crystal). +1 is never the stable charge. Its own record has further notes. HSE06's, DD-r²SCAN's, HISS's and r²SCAN's rest on an extended curve. In r²SCAN the relaxation energy of S_O(+2) is from a calculated point that the curves leave out, where the carrier has partly spread.", "HSE06": 2.61, "DD-r²SCAN": 2.98, "HISS": 3.2}, {"member": "Se_O", "note": "It lies on site 1 of O's 3 kinds (3 Ga at a mean 1.91 Å in the crystal). +1 is never the stable charge. Its own record has further notes. HSE06's and r²SCAN's rest on an extended curve.", "HSE06": 2.21, "DD-r²SCAN": 2.49, "HISS": 2.64, "r²SCAN": 1.87}, {"member": "Br_O", "note": "It lies on site 1 of O's 3 kinds (3 Ga at a mean 1.91 Å in the crystal). +2 is never the stable charge. HSE06's and DD-r²SCAN's rest on an extended curve.", "HSE06": 1.17, "DD-r²SCAN": 1.35, "HISS": 1.4}, {"member": "Te_O", "note": "It lies on site 1 of O's 3 kinds (3 Ga at a mean 1.91 Å in the crystal). +1 is never the stable charge. Its own record has further notes. r²SCAN's rests on an extended curve.", "HSE06": 1.79, "DD-r²SCAN": 1.98, "HISS": 2.07, "r²SCAN": 1.59}]}, {"quantity": "the classical barrier to capturing an electron, in eV, where the level is in the gap and the curves give one under 2.5", "methods_and_checks": ["DFT, in supercells of 120 to 224 sites, with the screened hybrid HSE06, r²SCAN with 1/ε∞ of exact exchange (DD-r²SCAN), the middle-range hybrid HISS and plain r²SCAN. Each has its own band edges and its own curves, along the line between the two charges' minima. A small v is a vacancy. These missed their lab check: half of 16 in HSE06 were 0.12 to 2.3 eV where the measured activation energy is under 0.09, so a high one doesn't show that the real capture is slow."], "members": [{"member": "S_O", "note": "It lies on site 1 of O's 3 kinds (3 Ga at a mean 1.91 Å in the crystal). +1 is never the stable charge. Its own record has further notes. HSE06's, DD-r²SCAN's, HISS's and r²SCAN's rest on an extended curve.", "HSE06": 0.03, "DD-r²SCAN": 0.0, "HISS": 0.01, "r²SCAN": 0.03}, {"member": "Se_O", "note": "It lies on site 1 of O's 3 kinds (3 Ga at a mean 1.91 Å in the crystal). +1 is never the stable charge. Its own record has further notes. HSE06's, DD-r²SCAN's, HISS's and r²SCAN's rest on an extended curve.", "HSE06": 0.0, "DD-r²SCAN": 0.08, "HISS": 0.02, "r²SCAN": 0.0}, {"member": "Br_O", "note": "It lies on site 1 of O's 3 kinds (3 Ga at a mean 1.91 Å in the crystal). +2 is never the stable charge."}, {"member": "Te_O", "note": "It lies on site 1 of O's 3 kinds (3 Ga at a mean 1.91 Å in the crystal). +1 is never the stable charge. Its own record has further notes. HSE06's, DD-r²SCAN's, HISS's and r²SCAN's rest on an extended curve.", "HSE06": 0.0, "HISS": 0.04, "r²SCAN": 0.0}]}, {"quantity": "the classical barrier to capturing a hole, in eV, where the level is in the gap and the curves give one under 2.5", "methods_and_checks": ["DFT, in supercells of 120 to 224 sites, with the screened hybrid HSE06, r²SCAN with 1/ε∞ of exact exchange (DD-r²SCAN), the middle-range hybrid HISS and plain r²SCAN. Each has its own band edges and its own curves, along the line between the two charges' minima. A small v is a vacancy. These missed their lab check: half of 16 in HSE06 were 0.12 to 2.3 eV where the measured activation energy is under 0.09, so a high one doesn't show that the real capture is slow."], "members": [{"member": "S_O", "note": "It lies on site 1 of O's 3 kinds (3 Ga at a mean 1.91 Å in the crystal). +1 is never the stable charge. Its own record has further notes."}, {"member": "Se_O", "note": "It lies on site 1 of O's 3 kinds (3 Ga at a mean 1.91 Å in the crystal). +1 is never the stable charge. Its own record has further notes.", "HSE06": 0.01, "DD-r²SCAN": 0.0, "HISS": 0.01}, {"member": "Br_O", "note": "It lies on site 1 of O's 3 kinds (3 Ga at a mean 1.91 Å in the crystal). +2 is never the stable charge. DD-r²SCAN's and HISS's rest on an extended curve.", "DD-r²SCAN": 0.03, "HISS": 0.07}, {"member": "Te_O", "note": "It lies on site 1 of O's 3 kinds (3 Ga at a mean 1.91 Å in the crystal). +1 is never the stable charge. Its own record has further notes.", "r²SCAN": 0.0}]}]}